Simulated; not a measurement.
{"formula": "ScTi2Ga4", "space_group": "I4/mmm", "property": "a calculation that gave no result", "of": {"calculation": "small strains"}, "method": {"name": "small strains, for the crystal as relaxed in r²SCAN", "program": "The DFT code for the ground state"}, "notes": ["The remaining notes are on the crystal's structure and ground state.", "r²SCAN can give a metal moments that are too large, or that the real one lacks, and can choose the wrong order."], "structure": {"cell": {"a": 6.546, "c": 5.494}, "sites": [["Sc", "2a", 0, 0, 0], ["Ti", "4d", 0, 0.5, 0.25], ["Ga", "8h", 0.3017, 0.3017, 0]], "relaxed_in": "r²SCAN", "starting_structure": "a calculated one from the Materials Project"}, "ground_state": {"method": "r²SCAN", "program": "dft", "energy_above_hull_meV_per_atom": 0, "magnetic_order": "antiferromagnetic"}, "notes_on_the_results": {"notes": ["A strained cell's electrons did not reach self-consistency."]}, "run_times": {"this_calculation": ["r²SCAN relaxation in a fixed cell for the elastic constants, with its SCF unconverged, 4 runs (14 atoms, 891 k-points, spin-polarised): 11 to 24 min each on 16 vCPUs (AMD EPYC), summing to 67 min."]}}